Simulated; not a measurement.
{"formula": "Y2ZnIn3", "space_group": "Pmm2", "property": "optical response and colour of a metal", "method": {"name": "r²SCAN", "program": "dft", "known_error": "In our tests on 21 metals, its reflectance near 633 nm missed the measured one by 4 percentage points in the median, but by 19 to 28 in copper, TiN and AuAl₂, and in an earlier test by 38 in VN."}, "notes": ["The spectrum is that of independent particles, without local fields or spin–orbit coupling. The free electrons' damping isn't calculated, but taken as 0.1 eV. The transitions between bands are smeared by 0.1 eV, and their lifetimes, which would smooth peaks and dips, are left out.", "A reflectance is a flat surface's at normal incidence, and the colour is that of its mirror reflection in daylight. They and ε are means over polarisations. The film is free-standing and has that mean ε, and the sunlight is AM1.5G. The sphere is far smaller than the wavelength, and a value for a range is a mean over photon energy.", "The lowest plasmon is taken as the first energy at which ε₁ rises through zero with an ε₂ under 2, or under 5 if that zero is sharp. The strongest peak of energy loss can lie far higher. Over 8 eV ε₁ often grazes zero, so the plasmon can be many eV wide, and another zero could have counted. Its energy hasn't been tested against measurement."], "structure": {"cell": {"a": 3.65, "b": 4.751, "c": 8.261}, "sites": [["Y", "1a", 0, 0, 0], ["Y", "1b", 0, 0.5, 0.489], ["Zn", "1c", 0.5, 0, 0.3223], ["In", "1c", 0.5, 0, 0.6446], ["In", "1d", 0.5, 0.5, 0.173], ["In", "1d", 0.5, 0.5, 0.8297]], "relaxed_in": "r²SCAN", "starting_structure": "a calculated one from the Alexandria database"}, "values": {"unscreened_plasma_energy_of_free_electrons_eV": 4.2, "least_unscreened_plasma_energy_over_polarisations_eV": 3.73, "polarisation_of_plasmon_and_onset": "along a", "lowest_plasmon_eV": 12.89, "interband_onset_eV": null, "reflectance_percent": {"450 nm": 54, "550 nm": 56, "633 nm": 53, "650 nm": 53}, "permittivity_at_633_nm": {"ε1": 4.8, "ε2": 24}, "interband_ε2": {"0.5 eV": 32, "0.75 eV": 26, "1 eV": 23, "1.25 eV": 21, "1.5 eV": 20, "2 eV": 24, "3 eV": 15, "5 eV": 6.7}, "colour_CIELAB": {"L*": 79, "a*": -2, "b*": 1, "C*": 3}, "sunlight_absorbed_by_an_opaque_piece_percent": 44, "daylight_through_a_10_nm_film_percent": 19, "width_of_hyperbolic_range_eV": 0.0, "absorption_of_a_small_sphere_in_water_um2_per_um3": {"400 to 700 nm": 13, "700 to 1350 nm": 5.4}, "mean_interband_ε2_from_800_to_2500_nm": 24}, "ground_state": {"method": "r²SCAN", "program": "dft", "energy_above_hull_meV_per_atom": 46, "magnetic_order": "none"}, "notes_on_the_results": {"notes": ["The free electrons' plasma energy is 4.20 eV (4.8 along a, 4.0 along b and 3.7 along c). The plasmon is given for light polarised along a, where the crystal conducts best. That polarisation's ε₁ first rises through zero at 1.57 eV, but with an ε₂ of 15 that is too damped to count as a plasmon. The lowest zero that is sharp, or has little loss, is the plasmon at 12.89 eV.", "For light polarised along a, the ε₂ of the transitions between bands is already over 1 at 0.3 eV, the lowest energy that is looked at, so no onset is given. A clear window, in which it stays under 1 just above the plasmon, is looked for only where the plasmon lies under 5 eV.", "At 633 nm, depending on the polarisation, it reflects 49% along a, 55% along b and 55% along c, a contrast of 6 points.", "The absorption of a small sphere of it in water has no strong, clear peak between 0.5 and 5 eV, but rises to 70 μm² per μm³ by 5 eV. The sphere's plasmon needs ε₁ near −3.5 and a small ε₂.", "From 0.82 eV to 1.57 eV, ε₁ is negative for one polarisation and positive for another, and that is the widest of several such stretches. But to count as hyperbolic it has to be larger in size than ε₂ in both, and no such range is 0.05 eV wide. Within that stretch it comes nearest at 1.28 eV, where ε is −11 + 21i along a, 12 + 22i along b and 11 + 23i along c."]}, "run_times": {"this_property": ["r²SCAN single point with independent-particle optics (6 atoms, 432 k-points, 216-point k-mesh for the optics, 89 bands, k·p interpolation between the k-points): 75 s on 4 vCPUs (Intel Xeon)."]}}